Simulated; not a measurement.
{"formula": "Cs4RbBr5", "space_group": "Immm", "property": "orbital make-up of the electronic states", "method": {"name": "r²SCAN+rVV10, with Löwdin's projections of the states", "program": "our DFT code", "known_error": "In our tests on 61 crystals, our DFT code and VASP agreed within 0.05 eV on a centre and 1 point on a share nine times in ten, but another choice of orbitals often changes a share by 10 to 60% of itself, and typically moves a centre by 0.1 eV, or by 0.3 for an early metal's d and 0.7 for a metal's p."}, "notes": ["Our DFT code projects the states on free atoms' orbitals, made orthogonal by Löwdin's method, and our own script averages over energy, so counts and shares are approximate.", "A shell's centre is the mean energy of the middle 80% of its filled states, over all its element's atoms, and its marks are the means around their 10% and 90% points. Its count includes its share of the bonds, so a formally empty shell has one too.", "Energies are from the valence-band top, and states are counted down to −17 eV. A shell may have gaps between its marks, so its centre is a mean and needn't be a level. Weight in a distant band can pull a mark far out, and the centre too.", "The shares of the highest filled and the lowest empty state are means over any states that are degenerate with them. Those within 0.3 eV can differ, since a flatter band nearby can outweigh that state.", "The empty d shell of Cs isn't projected on, so the other atoms' shares take in part of that weight.", "These states are calculated without spin–orbit coupling, which would split Br 4p, Cs 5p and Rb 4p.", "The remaining notes are on the crystal's structure and ground state.", "The gap of a halide in r²SCAN+rVV10 is typically 25 to 35% too narrow, by our tests."], "caution": "Some of these results are doubtful; see the notes after them.", "structure": {"cell": {"a": 5.04, "b": 7.158, "c": 25.332}, "sites": [["Cs", "4i", 0, 0, 0.1964], ["Cs", "4i", 0, 0, 0.4002], ["Rb", "2a", 0, 0, 0], ["Br", "2d", 0.5, 0, 0.5], ["Br", "4j", 0.5, 0, 0.0933], ["Br", "4j", 0.5, 0, 0.2979]], "relaxed_in": "r²SCAN+rVV10", "starting_structure": "a calculated one from the Alexandria database"}, "values": {"filled_shells": {"Cs 5p": {"electrons_per_atom": 6.0, "centre_eV": -6.23, "lower_mark_eV": -6.4, "upper_mark_eV": -6.1}, "Rb 4p": {"electrons_per_atom": 6.0, "centre_eV": -8.83, "lower_mark_eV": -8.9, "upper_mark_eV": -8.8}, "Br 4p": {"electrons_per_atom": 5.8, "centre_eV": -0.3, "lower_mark_eV": -0.6, "upper_mark_eV": -0.1}}, "shares_within_0.3_eV_of_the_valence_band_top_percent": {"Br 4p": 96, "the rest": 4}, "shares_within_0.3_eV_of_the_conduction_band_bottom_percent": {"Br 4p": 2, "the rest": 98}, "shares_of_the_highest_filled_state_percent": {"Br 4p": 98, "the rest": 2}, "shares_of_the_lowest_empty_state_percent": {"the rest": 100}}, "ground_state": {"method": "r²SCAN+rVV10", "program": "our DFT code", "energy_above_hull_meV_per_atom": 38, "magnetic_order": "none"}, "notes_on_the_results": {"notes": ["The highest energy at which Cs 5p holds most of the states is −6.11 eV, and the next band begins 5.25 eV above that. The highest energy at which Rb 4p holds most of the states is −8.76 eV, and the next band begins 2.25 eV above that.", "The rest of the states lies in shells that aren't named, such as most elements' outer s, or in no orbital, as between the atoms. At the conduction-band bottom it is so large that the named shells are a poor description. Most metals' empty p shells aren't projected on, so their neighbours' counts and shares take in part of that weight."]}, "run_times": {"this_property": ["Our DFT code, r²SCAN+rVV10 single point with density of states (10 atoms, 5×5×5 k-mesh, 11×11×11 k-mesh for the density of states): 68 s on 16 vCPUs (Intel Xeon)."]}}